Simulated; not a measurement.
{"formula": "Ti3InN", "space_group": "Pm-3m", "property": "a calculation that gave no result", "of": {"calculation": "a search for hops corrected by DFT", "settings": {"ion": "N", "by": "interstitial", "directions": 1}}, "method": {"name": "a search for hops corrected by DFT, for the crystal as relaxed in r²SCAN", "program": "UPET 0.3.1, and the DFT code"}, "notes": ["The remaining notes are on the crystal's structure and ground state.", "A real form can lie above another if it is made at high pressure or temperature. DFT can also misrank two forms, as r²SCAN puts rutile above anatase, and hcp Co above bcc."], "caution": "The crystal's structure or ground state is in some doubt; see the notes after the results.", "structure": {"cell": {"a": 4.194}, "sites": [["Ti", "3c", 0, 0.5, 0.5], ["In", "1a", 0, 0, 0], ["N", "1b", 0.5, 0.5, 0.5]], "relaxed_in": "r²SCAN", "starting_structure": "a calculated one from the Materials Project"}, "ground_state": {"method": "r²SCAN", "program": "dft", "energy_above_hull_meV_per_atom": 28, "magnetic_order": "antiferromagnetic"}, "notes_on_the_results": {"notes": ["No barrier is given for interstitial N, since a calculation of the supercell couldn't be completed. The search ran in the learned potential PET-OMat, in a supercell of 80 atoms that repeats every 11.9 Å, with the crystal's lattice held. The interstitial and its saddles were then relaxed again in a cell of 320 atoms (16.8 Å), whose energies are given. The interstitial is at (0.00, 0.00, 0.50), with 4 Ti at 2.00 Å and 2 In at 2.34 Å. Energies are counted from the interstitial's lowest form. The lowest hop is one of 2.96 Å along ⟨110⟩, with its saddle at 1.86 eV. Of 6 candidate hops, 1 was followed to a saddle. The search dropped 3 of the 6 beforehand, for lying over about 5 eV halfway or for sliding to another resting place. As the potential relaxes them, without DFT, the hops that it followed to a saddle cross the crystal in all three directions at 1.86 eV. That figure doesn't count as a value. Every barrier, place, length and energy here, but the perfect crystal's, comes from structures that the learned potential relaxed and DFT didn't. In the supercell the potential has 2.00 eV for the saddle that limits its own easiest path, and on the same structures, with no atom moved, a second potential, MACE-MPA-0, has 1.99 eV.", "The remaining notes are on the crystal's structure and ground state.", "The crystal lies 28 meV per atom above another structure of this formula, one from OQMD in space group Cmcm.", "DFT often gives a metal weak moments that the real one lacks, so this one's may not be real.", "In its magnetic order, a distortion strains the crystal by up to 2.8% and shifts atoms by up to 0.02 Å, which is averaged out in the structure that is given."]}, "run_times": {"this_calculation": ["The learned potential PET-OMat, relaxations and nudged elastic bands for an interstitial's hops, then single points of the smaller cell in MACE-MPA-0 (81 atoms, at least 1 path, minima and saddles relaxed again with 321 atoms): 2.4 min on 16 vCPUs (AMD EPYC).", "The learned potential PET-OMat, finite-difference Hessian to precondition DFT's steps, 2 runs (81 atoms): 42 to 47 s each on 4 vCPUs.", "r²SCAN single point, with its SCF unconverged, 4 runs (81 atoms, 4×4×4 k-mesh, spin-polarised): 86 min to 3.7 h each on 16 vCPUs (AMD EPYC), summing to 8.9 h.", "r²SCAN single point, 2 runs (81 atoms, 4×4×4 k-mesh, spin-polarised): 79 min to 1.7 h each on 32 vCPUs (Intel Xeon).", "r²SCAN single point, out of memory (81 atoms, 4×4×4 k-mesh, spin-polarised): 3 s on 32 vCPUs (AMD EPYC).", "Together these used 239 vCPU-hours."]}}